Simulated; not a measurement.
{"formula": "Ta2NbMoB4", "space_group": "Amm2", "property": "orbital make-up of the electronic states", "method": {"name": "r²SCAN, with Löwdin's projections of the states", "program": "our DFT code", "known_error": "In our tests on 61 crystals, our DFT code and VASP agreed within 0.05 eV on a centre and 1 point on a share nine times in ten, but another choice of orbitals often changes a share by 10 to 60% of itself, and typically moves a centre by 0.1 eV, or by 0.3 for an early metal's d and 0.7 for a metal's p."}, "notes": ["Our DFT code projects the states on free atoms' orbitals, made orthogonal by Löwdin's method, and our own script averages over energy, so counts and shares are approximate.", "A shell's centre is the mean energy of the middle 80% of its filled states, over all its element's atoms, and its marks are the means around their 10% and 90% points. Its count includes its share of the bonds, so a formally empty shell has one too.", "Energies are from the Fermi level, and states are counted down to −17 eV. A shell may have gaps between its marks, so its centre is a mean and needn't be a level. Weight in a distant band can pull a mark far out, and the centre too.", "Densities of states are of both spins, and are converged to about 5%, except beside narrow peaks and in dips. Those at the Fermi level are averaged over about 0.1 eV, so beside a steep edge they take in its tail.", "The rest of the states lies in shells that aren't named, such as most elements' outer s, or in no orbital, as between the atoms. Most metals' empty p shells aren't projected on, so their neighbours' counts and shares take in part of that weight.", "These states are calculated without spin–orbit coupling, which would split Ta 5d."], "values": {"filled_shells": {"Ta 5d": {"electrons_per_atom": 3.9, "centre_eV": -3.63, "lower_mark_eV": -7.9, "upper_mark_eV": -1.2}, "Nb 4d": {"electrons_per_atom": 4.2, "centre_eV": -3.41, "lower_mark_eV": -7.6, "upper_mark_eV": -1.0}, "Mo 4d": {"electrons_per_atom": 5.1, "centre_eV": -3.54, "lower_mark_eV": -7.2, "upper_mark_eV": -1.0}, "B 2p": {"electrons_per_atom": 2.5, "centre_eV": -4.97, "lower_mark_eV": -9.1, "upper_mark_eV": -2.5}}, "states_at_the_fermi_level_per_eV_per_atom": 0.28, "mean_states_per_eV_per_atom_in_ranges_from_the_fermi_level": {"−1.5 to 0 eV": 0.23, "−0.3 to 0 eV": 0.28, "0 to 0.3 eV": 0.33, "0 to 1.5 eV": 0.38}, "shares_at_the_fermi_level_percent": {"Ta 5d": 38, "Mo 4d": 28, "Nb 4d": 19, "B 2p": 12, "the rest": 3}, "states_at_the_fermi_level_per_eV_per_atom_of_its_element": {"Ta 5d": 0.43, "Nb 4d": 0.43, "Mo 4d": 0.64, "B 2p": 0.069}}, "structure": {"cell": {"a": 6.283, "b": 3.256, "c": 8.627}, "sites": [["Ta", "4c", 0.2527, 0, 0], ["Nb", "2a", 0, 0, 0.2914], ["Mo", "2b", 0.5, 0, 0.2908], ["B", "2a", 0, 0, 0.5858], ["B", "2b", 0.5, 0, 0.5875], ["B", "4c", 0.2518, 0, 0.7061]], "relaxed_in": "r²SCAN", "starting_structure": "a calculated one, made by putting other elements into a structure from the Materials Project or the Crystallography Open Database and relaxing it with the learned potential PET-OMat"}, "ground_state": {"method": "r²SCAN", "program": "our DFT code", "energy_above_hull_meV_per_atom": 2, "magnetic_order": "none"}, "notes_on_the_results": {"notes": ["Within 1.5 eV of the Fermi level the density of states, per eV and atom and averaged over about 0.1 eV, is highest (0.56) at the upper end of that range. Within 1.5 eV of the Fermi level it is lowest (0.12) at −0.65 eV."]}, "run_times": {"this_property": ["Our DFT code, r²SCAN single point with density of states (8 atoms, 864 k-points, 5,324-point k-mesh for the density of states): 36 s on 16 vCPUs (AMD EPYC)."]}}